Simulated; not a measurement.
{"formula": "RbLi3Pa4O12", "space_group": "Im-3", "property": "refractive index and optical absorption", "method": {"name": "r²SCAN by independent particles, moved to HSE06's gap, without excitons, local fields, phonons or spin–orbit coupling", "program": "dft", "known_error": "In our tests on 54 crystals with direct gaps over 1.2 eV, it missed the refractive index measured below the gap by 3% on average, while Abbe numbers were about a quarter too high, and absorption near the edge was often only half the measured."}, "notes": ["If p, d or f levels of Pa form a band edge, spin–orbit coupling mixes them, which can brighten a weak or forbidden transition, though not one that parity forbids. r²SCAN misplaces the f levels of Pa, so the transitions from or to them are unreliable.", "The onsets share the error of HSE06's gap. In our three tests on gaps that end in an empty f level, HSE06 without spin–orbit coupling lay 0 to 1.1 eV above the measured optical gap.", "The remaining notes are on the crystal's structure and ground state.", "Few compounds of Pa have been made, so a missing competing phase is likelier than usual.", "Where empty 5f levels set the gap, that in r²SCAN can be far narrower than a hybrid functional's, and we haven't tested it against measurement.", "With spin–orbit coupling a gap in r²SCAN is usually too narrow, so it needn't be nearer the real one than the gap without."], "caution": "Some of these results are doubtful; see the notes after them.", "values": {"refractive_index_at_long_wavelengths": 1.98, "electronic_permittivity": 3.94, "refractive_index_at_589_nm": 2.02, "abbe_number": 36, "onset_of_direct_absorption_at_1_per_μm_eV": 5.35, "onset_above_band_gap_eV": 0.25, "onset_of_direct_absorption_at_10_per_μm_eV": 5.73, "direct_absorption_at_589_nm_per_μm": 0, "efficiency_of_an_ideal_solar_cell_0.5_μm_thick_by_direct_absorption_percent": 0.0}, "structure": {"cell": {"a": 8.23}, "sites": [["Rb", "2a", 0, 0, 0], ["Li", "6b", 0, 0.5, 0.5], ["Pa", "8c", 0.25, 0.25, 0.25], ["O", "24g", 0, 0.1815, 0.3082]], "relaxed_in": "r²SCAN", "starting_structure": "a calculated one from the Alexandria database"}, "ground_state": {"method": "r²SCAN", "program": "dft", "energy_above_hull_meV_per_atom": 88, "magnetic_order": "none"}, "notes_on_the_results": {"notes": ["Every transition is moved up by 1.57 eV, which makes the least direct gap 5.11 eV, as in HSE06. That is also its band gap.", "The transition across r²SCAN's least direct gap, at H, is forbidden or nearly so: its Kane energy 2|p|²/m is under 0.01 eV. The first transition at that point whose mean Kane energy is 1 eV or more lies 1.08 eV higher.", "Up to 12 eV, the mean ε₂, smoothed by 0.1 eV, has peaks of 4.2 at 6.5 eV, 5.4 at 8.5 eV and 4.6 at 10.5 eV.", "Spin–orbit coupling, which is left out, narrows the least direct gap by 0.51 eV, and may move the onsets by as much."]}, "run_times": {"this_property": ["HSE06 single point with band energies (20 atoms, 3×3×3 k-mesh, bands at 3 k-points): 51 s on 16 vCPUs (Intel Xeon).", "r²SCAN single point with independent-particle optics (20 atoms, 4×4×4 k-mesh, 179 bands, k·p interpolation between the k-points): 1.9 min on 4 vCPUs (Intel Xeon).", "r²SCAN single point with independent-particle optics (20 atoms, 4×4×4 k-mesh, 1 k-point for the optics, 83 empty bands): 25 s on 4 vCPUs (Intel Xeon).", "Together these used 23 vCPU-minutes."]}}